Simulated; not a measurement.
{"series": "Loss of H from SiHZ3 as a radical, in the gas", "what_changes": "the ligand Z, which stays", "about": "These values are gathered from the members' own records, and the series may have further members that aren't given here. A pair of members is compared in the methods that have both. The methods disagree on it if two put it in opposite orders, each by more than any stated margin, and it's otherwise too close to tell if one is within that margin. Signs are counted likewise. A percentage is null where the mean size is within the margin. Agreement between methods doesn't show that they're right.", "quantities": [{"quantity": "the reaction's enthalpy at 298 K, in kJ/mol", "methods_and_checks": ["Single points, in Gaussian bases, on PBE0-D3(BJ) structures, with shared vibrational and spin–orbit terms. CCSD(T) is in a triple-zeta basis, with MP2's correction to quadruple zeta. A member may never have been made. The check that follows covers only the members that are marked as within it. On 36 measured main-group bond enthalpies (nearly all to H, halogens or alkyls, and none of them to Ga or In), ωB97M-V is off by a mean of 10 kJ/mol (3.1%), and passes the marks that were set beforehand."], "members": [{"member": "SiH4 (Z = H)", "note": "It's within the check.", "ωB97M-V": 386.8, "PBE0-D3(BJ)": 365.3, "r²SCAN-D4": 366.0, "ωB97M(2)": 386.2, "CCSD(T)": 383.6}, {"member": "SiHMe3 (Z = Me)", "note": "It's within the check.", "ωB97M-V": 399.4, "PBE0-D3(BJ)": 373.8, "r²SCAN-D4": 375.7, "ωB97M(2)": 397.2, "CCSD(T)": 394.9}, {"member": "SiHEt3 (Z = Et)", "note": "It's within the check.", "ωB97M-V": 398.8, "PBE0-D3(BJ)": 372.8, "r²SCAN-D4": 374.6, "ωB97M(2)": 395.7, "CCSD(T)": 393.2}, {"member": "SiHF3 (Z = F)", "note": "It's within the check.", "ωB97M-V": 422.1, "PBE0-D3(BJ)": 398.0, "r²SCAN-D4": 398.3, "ωB97M(2)": 419.0, "CCSD(T)": 422.7}, {"member": "SiHCl3 (Z = Cl)", "note": "It's within the check.", "ωB97M-V": 387.9, "PBE0-D3(BJ)": 363.9, "r²SCAN-D4": 363.4, "ωB97M(2)": 388.3, "CCSD(T)": 388.1}, {"member": "SiHBr3 (Z = Br)", "note": "It's within the check.", "ωB97M-V": 371.3, "PBE0-D3(BJ)": 347.8, "r²SCAN-D4": 347.3, "ωB97M(2)": 372.3, "CCSD(T)": 372.8}, {"member": "SiH(NMe2)3 (Z = NMe2, dimethylamido)", "note": "It's within the check.", "ωB97M-V": 401.0, "PBE0-D3(BJ)": 374.2, "r²SCAN-D4": 371.7, "ωB97M(2)": 397.8, "CCSD(T)": 396.4}, {"member": "SiH(OMe)3 (Z = OMe, methoxo)", "note": "It's within the check.", "ωB97M-V": 411.6, "PBE0-D3(BJ)": 385.7, "r²SCAN-D4": 384.3, "ωB97M(2)": 408.1, "CCSD(T)": 408.9}], "agreement": {"margin": 4.0, "all methods": {"on_each_member's_sign": {"agree": 8, "disagree": 0}, "on_each_pair's_order": {"agree": 24, "disagree": 0, "too_close_to_tell": 4}}, "PBE0-D3(BJ) against ωB97M-V": {"on_each_member's_sign": {"agree": 8, "disagree": 0}, "on_each_pair's_order": {"agree": 24, "disagree": 0, "too_close_to_tell": 4}, "mean_difference": -24.7, "mean_absolute_difference_as_percent_of_the_mean_size": 6.2, "mean_absolute_difference_in_changes_between_members_as_percent_of_their_mean_size": 10.9}, "r²SCAN-D4 against ωB97M-V": {"on_each_member's_sign": {"agree": 8, "disagree": 0}, "on_each_pair's_order": {"agree": 24, "disagree": 0, "too_close_to_tell": 4}, "mean_difference": -24.7, "mean_absolute_difference_as_percent_of_the_mean_size": 6.2, "mean_absolute_difference_in_changes_between_members_as_percent_of_their_mean_size": 15.4}, "ωB97M(2) against ωB97M-V": {"on_each_member's_sign": {"agree": 8, "disagree": 0}, "on_each_pair's_order": {"agree": 24, "disagree": 0, "too_close_to_tell": 4}, "mean_difference": -1.79, "mean_absolute_difference_as_percent_of_the_mean_size": 0.5, "mean_absolute_difference_in_changes_between_members_as_percent_of_their_mean_size": 11.1}, "CCSD(T) against ωB97M-V": {"on_each_member's_sign": {"agree": 8, "disagree": 0}, "on_each_pair's_order": {"agree": 24, "disagree": 0, "too_close_to_tell": 4}, "mean_difference": -2.29, "mean_absolute_difference_as_percent_of_the_mean_size": 0.7, "mean_absolute_difference_in_changes_between_members_as_percent_of_their_mean_size": 17.4}}}, {"quantity": "the length of the bond that breaks, in Å", "methods_and_checks": ["Relaxed in PBE0-D3(BJ), in the DFT code. On 33 measured gas-phase bond lengths, PBE0-D3(BJ) is off by a mean of 0.009 Å (0.5%), and passes the marks that were set beforehand."], "members": [{"member": "SiH4 (Z = H)", "PBE0-D3(BJ)": 1.484}, {"member": "SiHMe3 (Z = Me)", "PBE0-D3(BJ)": 1.493}, {"member": "SiHEt3 (Z = Et)", "PBE0-D3(BJ)": 1.497}, {"member": "SiHF3 (Z = F)", "PBE0-D3(BJ)": 1.46}, {"member": "SiHCl3 (Z = Cl)", "PBE0-D3(BJ)": 1.468}, {"member": "SiHBr3 (Z = Br)", "PBE0-D3(BJ)": 1.471}, {"member": "SiH(NMe2)3 (Z = NMe2, dimethylamido)", "PBE0-D3(BJ)": 1.49}, {"member": "SiH(OMe)3 (Z = OMe, methoxo)", "PBE0-D3(BJ)": 1.477}]}]}